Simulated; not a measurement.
{"title": "Selective deposition: MoCl₅ [molybdenum pentachloride] on a layer of the inhibitor aniline on Ru(0001), with a quarter layer of O in hcp hollows (2×2)", "layer": {"each_molecule_binds_by": "aniline → C₆H₆N* + ½ H₂", "molecules_in_the_full_cell": 7, "molecules_per_nm2": 4.0, "note": "The layer is taken as given here, whether or not it would form and last at a process's temperature. Its groups differ in their H atoms, and by their shortest bonds the cell has 5 C₆H₆N, 1 C₆H₇N and 1 C₆H₅N."}, "notation": "A star marks what is bound to the surface, and an inhibitor's group is written as its formula in square brackets.", "series": [{"series": "Selective deposition: MoCl₅ [molybdenum pentachloride] on a layer of aniline on each surface", "what_changes": "the surface"}, {"series": "Selective deposition: each precursor on a layer of aniline on Ru(0001), with a quarter layer of O in hcp hollows (2×2)", "what_changes": "the precursor"}, {"series": "Selective deposition: MoCl₅ [molybdenum pentachloride] on a layer of each inhibitor on Ru(0001), with a quarter layer of O in hcp hollows (2×2)", "what_changes": "the inhibitor"}], "method": {"slab": "The slab was cut from the bulk crystal, with 4 atomic layers. The lowest 2 are held at the bulk's places. Its pattern was then repeated in a wider cell. Learned potentials proposed the layer's packing. For this record DFT relaxed all but the 56 held atoms of the slab's 210 (Ru₁₁₂C₄₂H₄₂N₇O₇), in a periodic cell of 14.27 by 14.27 Å at 120° (1.76 nm²) that is 30 Å high. Those atoms and that height are the full layer's.", "dft": "Plane-wave PAW DFT, with a cutoff of 540 eV (around which the plane waves fade out), a 2×2 mesh of k-points shifted from Γ by 0.5 and 0.5 of a step, Gaussian smearing of 0.2 eV and a dipole correction. Each gas is one molecule in a box, at the same cutoff. Structures were converged on r²SCAN+rVV10's own forces, to 0.05 eV/Å, or at worst 0.1, unless a doubt says otherwise, by our optimiser, in which a learned potential only chooses the next point. Each energy is then a single point with a search for lower electronic states, magnetic ones included. The values in optB88-vdW and rev-vdW-DF2 are such single points on r²SCAN+rVV10's structures, and not those methods' own minima or saddles.", "search": "The structures were proposed by the potential PET-MAD (PET-MAD-S 1.6, learned from r²SCAN without spin), with D3(BJ) added. For binding, the whole precursor was dropped on the layer from up to 26 starts, and the lowest were briefly annealed with the layer. A reaction's own start counts as bound too, unless the potential's way in to it has a hump that would hinder it. A lower start behind such a hump is noted, or listed as a reaction if it binds by over 1.8 eV. Each search's energies count from the lowest, in DFT, of a few forms of the layer alone, among them any lower one that it had itself made. These reactions were searched, unless a note says otherwise: the sort that is fastest on the clean face and up to two others, at the roomiest places that the layer leaves, and the likeliest of a few sorts of attack on the inhibitor. For each, the precursor was lowered into the layer from up to 26 starts, held with its bonds half made, and annealed. The lowest structures were climbed to saddles, or scanned along those bonds. Where the top was low, the precursor was also drawn back out by stages, to look for a higher point on its way in. DFT then converged the best path's top and its products, but didn't follow the path between them. A saddle has a negative curvature in DFT along the reacting bonds, and may have soft unstable motions besides. Where none was reached, the top is a structure that springs held, without the springs' energy, which can lie above or below the true saddle. Where the way in has a top too, the values are for the one whose free energy at 500 K is estimated to be higher, and each rate takes whichever is higher by its own method and temperature. One search or more was repeated with springs that keep the face's reacting atoms or the attacked inhibitor in place, as its first path had strayed. That can also bar a real path, such as one that pulls an atom out of the face. A second learned potential also annealed some of the best structures, and its structure is used where DFT found that clearly lower. A lower pose or path, or another reaction altogether, may exist.", "warnings": "The optimiser's points go through the program's interface for dynamics, which can warn of a trajectory's energy whenever the search jumps to an unrelated structure. A real change of electronic state at a given structure shows against its single point, and is then listed as a doubt.", "states": "All of these are r²SCAN+rVV10's, unless a key names another method. An atom's number is its place in the cell, and a bonded neighbour is any atom within about 1.3 times the sum of the covalent radii, which at a saddle can be a mere contact. Energies count from the surface before the step, with any arriving gas far away. Atoms' moments are Hirshfeld's. The dipole is the whole cell's, and is positive where its positive end is on top. The room above a site is the mean distance to the inhibitors' nearest heavy atom from points 1.5, 3 and 4.5 Å above it, each counted up to 6 Å. Positions are those of the precursor and the atoms that hold it, with the vacuum along +z.", "rates": "Rates are by transition-state theory, from each named method's energies on r²SCAN+rVV10's structures, with a value for each temperature. The spread is the range of the methods' logarithms. rev-vdW-DF2 and optB88-vdW are close kin, so their agreement shows little. Gases are ideal, with their translation, rigid rotation, symmetry number and spin. Vibrations from the clean face are r²SCAN+rVV10's harmonic ones for the same sort of state without the inhibitor, so they leave out any entropy that crowding takes. Estimated vibrations come from a rule of ours, which turns a gas's rigid motions into soft vibrations and is fitted to calculated ones, so their prefactors are only typical ones. On 919 calculated states, most of them outside that fit, it misses the free energy's thermal part by 12% on average (about 13-fold in a rate at 280 °C), and by far more with bulky ligands, so it's shifted to match a like calculated state where there is one. Every site is taken to cover 0.2 nm², to match the calculated one, to ignore its neighbours and to trap each molecule that strikes it while it's empty. Desorption follows from that by detailed balance. “At once” marks a constant over kT/h, about 10¹³ s⁻¹, where this theory fails and no spread is given. A reaction's rate is how fast an unreacted site is converted for good, if that were its only reaction. A product can fall back until its by-product leaves, or until a further step uses it up, which is assumed to take a second. Only the time that a site spends unreacted is counted, so a rate can exceed that step's. The rate includes the wait for a molecule, so it can't exceed the collisions, and methods that all reach that limit may still differ on the barrier. Tunnelling, other conformers and a weakly bound molecule's free gliding are left out, so the spread isn't the whole error. These are single steps on an ideal face, and not rates of growth."}, "known_errors": ["This method's transition states missed our check against measurements: r²SCAN+rVV10 put 18 of 19, mostly of small molecules on silicon and metals, lower against the gas than experiments do, and was off by 0.38 eV on average (76% of their mean size, or 3.7 decades in a rate at 250 °C), and rev-vdW-DF2 by 0.30 eV (59%). A second check judged r²SCAN+rVV10's mean errors by pass marks that we fixed beforehand. Its measurements are mostly of small molecules, and its desorptions mostly of weakly bound ones, near 200 K. The 55 free-energy barriers to desorption from metals were 22% off, mostly too high, which passes, but is no better than guessing one value for all (rev-vdW-DF2 was 30% off, mostly too low, and misses). Without Au and Ag r²SCAN+rVV10's error is 32%, which would miss. The 31 on bare oxides and graphite were 18% off, which passes (rev-vdW-DF2 was 29% off, and misses). The 20 prefactors of desorption were 1.5 decades off, mostly too high, which only just passes, but is no better than guessing one value for all. The 16 free-energy barriers to a first reaction on metals were 26% off, mostly too low, which misses (rev-vdW-DF2 was 26% off, mostly too low, and misses). The 14 free-energy barriers to a layer's decomposition on metals were 51% off, mostly too high, which misses, and is no better than guessing one value for all (rev-vdW-DF2 was 50% off, and misses). The worst was four times too high, in a perfect layer that left its fragments no free site, and 3 more layers gave no value. The 10 chances that a precursor reacts at a collision were 4.2 decades off, too high in 8, which misses, and is no better than guessing one value for all (rev-vdW-DF2 was 4.0 decades off, too high in 8, and misses). About half of those references are our estimates from the dose that saturates a face, whereas the calculation is for its best site. The 12 chances that H₂ or CH₄ reacts at a collision with a metal were 1.6 decades off, too high in 12, which passes (rev-vdW-DF2 was 1.0 decades off, too high in 10, and passes). The 43 full layers' densities were 27% off, which misses. On metals the outcome was right for 42 of 43 molecules that react on heating, and 18 of 27 that leave whole, which misses. Another 5 of its slowest cases hadn't ended. No rate was checked for a precursor of Mo, Ru or Hf, on a native oxide, or for any precursor on a layer.", "The layer is one packing in a small periodic cell, on an ideal slab, and a missing molecule repeats in every cell. A real layer has a range of gaps, and boundaries and dirt, and can spread aside to make room. A co-reactant can also change it, as by hydrolysing a silane's remaining ligands. So these numbers don't say whether a real film grows. No barrier in a layer has been checked against a measurement.", "Forty cases on layers were searched again, from another seed and with twice the effort. In r²SCAN+rVV10, 76 bound states moved by 0.06 eV on average (5% of the binding), and three were lower by 0.2 to 0.9 eV. 126 reactions' tops moved by 0.15 eV (13% of their mean distance from the gas's level): 12 were lower by 0.2 to 1.3 eV, and 14 higher by 0.2 to 1.0. So the fastest rate at 250 °C moved over a hundredfold on 17 of 75 faces. Both searches share their potentials and their rules for sites, and can miss the same path.", "Outside the rates, energies are electronic ones, extrapolated to no smearing, with no zero-point, thermal or entropy terms and no spin–orbit coupling. They hold for this slab and coverage, and the slab's size wasn't varied for this case.", "These are calculated steps on ideal slabs, and no forecast of whether or where a film grows, even where the methods agree. A rule that we built on such steps called 22 of 50 published cases of selective deposition rightly (44%), where always saying “no selectivity” gets 25."], "on_the_full_layer": {"the_layer_alone": {"room_above_the_roomiest_site_Å": 2.5, "work_function_eV": 3.37, "dipole_e_Å": 1.7}, "binding": {"doubts": ["Some of these results are doubtful; see the notes after them."], "value": {"quantity": "adsorption energy of the whole precursor, which is negative where it binds", "eV": {"r²SCAN+rVV10": -1.67, "optB88-vdW": -1.56, "rev-vdW-DF2": -1.29}, "agreement": "The slab's 3 methods with dispersion agree on the sign, and span 0.38 eV, or 23% of r²SCAN+rVV10's value."}, "held_by": "the charge that it has traded with the surface, with no bond or hydrogen bond, going by distances", "shortest_distances_Å": {"its Cl to an inhibitor's H": 2.61}, "height_of_its_Mo_above_the_undisturbed_layer's_highest_heavy_atom_Å": 1.2, "bader_charge_of_the_bound_molecule_e": -0.84, "notes_on_the_results": {"doubts": ["The bound precursor is partly or wholly an ion, with no bond to the face or the layer. Such ions repel, so this binding holds only for about one to a cell, and doesn't show that they would fill the sites. No hybrid checked that transfer of charge, which semilocal functionals tend to overstate."]}}, "reactions": [{"sort": "scission of its Mo–Cl bond", "equation": "MoCl₅ → MoCl₄* + Cl*"}, {"sort": "an attack at the N that anchors the inhibitor, with a ligand going to the face's Ru", "equation": "[C₆H₆N]* + MoCl₅ → Cl* + [C₆H₆N]MoCl₄*", "outcome": "DFT converged a saddle. On the way in between the inhibitors, the potential found no hump that lay above both its own top of the reaction and a level 1.1 eV under the gas.", "doubts": ["Some of these results are doubtful; see the notes after them."], "values": [{"quantity": "energy of the saddle, from the layer and the gas apart", "eV": {"r²SCAN+rVV10": 0.6, "optB88-vdW": 0.68, "rev-vdW-DF2": 1.07}, "agreement": "The slab's 3 methods with dispersion agree on the sign, and span 0.47 eV, or 78% of r²SCAN+rVV10's value."}, {"quantity": "barrier, from the bound precursor to the saddle", "eV": {"r²SCAN+rVV10": 2.26, "optB88-vdW": 2.25, "rev-vdW-DF2": 2.37}, "agreement": "The slab's 3 methods with dispersion span 0.12 eV, or 5% of r²SCAN+rVV10's value."}, {"quantity": "reaction energy with all the products on the surface, from the layer and the gas apart", "eV": {"r²SCAN+rVV10": -1.32, "optB88-vdW": -1.29, "rev-vdW-DF2": -1.01}, "agreement": "The slab's 3 methods with dispersion agree on the sign, and span 0.31 eV, or 23% of r²SCAN+rVV10's value."}], "states": [{"state": "the reaction's top", "energy_eV": 0.6, "lengths_Å": {"Mo211–N185": 2.56, "Mo211–Cl212": 2.69, "Cl212–Ru101": 3.28, "N185–Ru101": 2.17}, "height_of_its_Mo_above_the_undisturbed_layer's_highest_heavy_atom_Å": -1.6, "bonded_neighbours_Å": {"Ru101": "O114 2.02, N185 2.17, 9 Ru at 2.52 to 2.90", "N185": "H192 1.02, C186 1.40, Ru101 2.17, Ru87 2.48, Mo211 2.56", "Mo211": "Cl216 2.29, Cl215 2.32, Cl213 2.35, Cl214 2.38, Cl212 2.69, N185 2.56", "Cl212": "Ru109 2.42, Mo211 2.69"}, "bader_charges_e": {"Ru101": 0.45, "N185": -1.2, "Mo211": 1.8, "Cl212": -0.56}, "moments_muB": {"cell": 2.31, "Ru101": 0.0, "N185": -0.02, "Mo211": 1.9, "Cl212": 0.01}, "work_function_eV": 4.53, "dipole_e_Å": 0.56}, {"state": "the products on the surface", "energy_eV": -1.32, "lengths_Å": {"Mo211–N185": 1.93, "Mo211–Cl212": 7.06, "Cl212–Ru101": 2.43, "N185–Ru101": 6.48}, "height_of_its_Mo_above_the_undisturbed_layer's_highest_heavy_atom_Å": 1.8, "bonded_neighbours_Å": {"Ru101": "O114 2.06, Cl212 2.43, 9 Ru at 2.58 to 2.83", "N185": "H192 1.02, C186 1.39, Mo211 1.93", "Mo211": "N185 1.93, Cl214 2.27, Cl213 2.30, Cl215 2.37, Cl216 2.39", "Cl212": "Ru101 2.43, Ru95 2.46, Ru109 2.52"}, "bader_charges_e": {"Ru101": 0.33, "N185": -1.19, "Mo211": 1.99, "Cl212": -0.45}, "moments_muB": {"cell": 1.69, "Ru101": 0.0, "N185": -0.01, "Mo211": 1.41, "Cl212": 0.0}, "work_function_eV": 5.4, "dipole_e_Å": -0.28}], "notes_on_the_results": {"doubts": ["Its saddle wasn't followed down to the reactants and the products."]}}], "note_on_the_rates": "They have each molecule wait as the bound ion, whose coverage isn't known. For the gas meeting an empty site, which is an upper limit, the fastest has a log10 rate of -1.7 per site per second at 250 °C in r²SCAN+rVV10.", "rates": {"celsius": [250, 400, 550], "gas_pressure_Pa": 10, "log10_collisions_with_a_site_per_second": [4.1, 4.1, 4.0], "the_whole_molecule": {"vibrations": "estimated", "entropy_of_adsorption_J_per_mol_K_at_400_C_and_1_bar": -172, "desorption": {"log10_prefactor_per_second_at_400_C": 16.8, "arrhenius_activation_energy_eV_at_400_C": {"r²SCAN+rVV10": 1.52, "rev-vdW-DF2": 1.15, "optB88-vdW": 1.42}, "log10_rate_constant_per_second": {"r²SCAN+rVV10": [2.2, 5.5, 7.5], "rev-vdW-DF2": [5.8, 8.3, 9.8], "optB88-vdW": [3.2, 6.2, 8.1], "spread": [3.6, 2.8, 2.3]}}, "log10_share_of_sites_taken_if_it_did_not_react": {"r²SCAN+rVV10": [0.0, -1.4, -3.5], "rev-vdW-DF2": [-1.6, -4.2, -5.8], "optB88-vdW": [0.0, -2.1, -4.1], "spread": [1.6, 2.8, 2.3]}}, "reactions": [{"equation": "MoCl₅ → MoCl₄* + Cl*"}, {"equation": "[C₆H₆N]* + MoCl₅ → Cl* + [C₆H₆N]MoCl₄*, where the inhibitor's group is in square brackets", "note": "By r²SCAN+rVV10 at 550 °C its product mostly falls back, so its rate rests on the assumed further step, and would be higher if that is quicker.", "vibrations": "estimated", "over_its_transition_state_from_the_bound_molecule": {"log10_prefactor_per_second_at_400_C": 12.0, "log10_rate_constant_per_second": {"r²SCAN+rVV10": [-10.3, -5.3, -2.1], "rev-vdW-DF2": [-11.3, -6.1, -2.8], "optB88-vdW": [-10.1, -5.2, -2.0], "spread": [1.2, 0.9, 0.8]}}, "log10_rate_per_site_per_second_if_it_were_the_only_reaction": {"r²SCAN+rVV10": [-10.3, -6.7, -6.8], "rev-vdW-DF2": [-12.9, -10.3, -8.9], "optB88-vdW": [-10.2, -7.3, -7.0], "spread": [2.7, 3.6, 2.1]}}]}}, "on_the_layer_with_one_molecule_missing": {"the_layer_alone": {"room_above_the_roomiest_site_Å": 3.4, "work_function_eV": 3.49, "dipole_e_Å": 1.59}, "binding": {"value": {"quantity": "adsorption energy of the whole precursor, which is negative where it binds", "eV": {"r²SCAN+rVV10": -3.7, "optB88-vdW": -3.08, "rev-vdW-DF2": -2.88}, "agreement": "The slab's 3 methods with dispersion agree on the sign, and span 0.82 eV, or 22% of r²SCAN+rVV10's value."}, "held_by": "bonding of its Mo to the face's O, bonding of its Cl to the face's Ru and bonding of its Mo to the face's Ru", "shortest_distances_Å": {"its Cl to the face's Ru": 2.4, "its Mo to the face's O": 2.1}, "height_of_its_Mo_above_the_undisturbed_layer's_highest_heavy_atom_Å": -2.5, "bader_charge_of_the_bound_molecule_e": -1.0}, "reactions": [{"sort": "scission of its Mo–Cl bond", "equation": "MoCl₅ → MoCl₄* + Cl*", "outcome": "DFT converged a saddle, which in the learned potential leads from the whole precursor to the products. On the way in between the inhibitors, the potential found no hump that lay above both its own top of the reaction and a level 1.1 eV under the gas.", "values": [{"quantity": "energy of the saddle, from the layer and the gas apart", "eV": {"r²SCAN+rVV10": -2.79, "optB88-vdW": -2.4, "rev-vdW-DF2": -2.14}, "agreement": "The slab's 3 methods with dispersion agree on the sign, and span 0.65 eV, or 23% of r²SCAN+rVV10's value."}, {"quantity": "barrier, from the bound precursor to the saddle", "eV": {"r²SCAN+rVV10": 0.91, "optB88-vdW": 0.68, "rev-vdW-DF2": 0.74}, "agreement": "The slab's 3 methods with dispersion span 0.23 eV, or 25% of r²SCAN+rVV10's value."}, {"quantity": "that top less the same reaction's on the clean face, each from its own reactants apart, in its own cell and at its own best site, which needn't be the same one", "eV": {"r²SCAN+rVV10": 1.42, "optB88-vdW": 1.09, "rev-vdW-DF2": 1.35}, "agreement": "The slab's 3 methods with dispersion agree on the sign, and span 0.33 eV, or 23% of r²SCAN+rVV10's value."}, {"quantity": "reaction energy with all the products on the surface, from the layer and the gas apart", "eV": {"r²SCAN+rVV10": -2.83, "optB88-vdW": -2.42, "rev-vdW-DF2": -2.18}, "agreement": "The slab's 3 methods with dispersion agree on the sign, and span 0.65 eV, or 23% of r²SCAN+rVV10's value."}], "states": [{"state": "the reaction's top", "energy_eV": -2.79, "lengths_Å": {"Mo198–Cl200": 3.79, "Mo198–O115": 1.95, "Cl200–Ru99": 2.38}, "height_of_its_Mo_above_the_undisturbed_layer's_highest_heavy_atom_Å": -2.4, "bonded_neighbours_Å": {"Ru99": "O118 2.00, Cl200 2.38, 9 Ru at 2.58 to 2.84", "O115": "Mo198 1.95, Ru94 2.09, Ru87 2.14, Ru105 2.19", "Mo198": "O115 1.95, Cl201 2.26, Cl203 2.31, Cl199 2.33, Cl202 2.52", "Cl200": "Ru99 2.38, Ru85 2.39, Ru106 2.78"}, "bader_charges_e": {"Ru99": 0.38, "O115": -1.07, "Mo198": 1.9, "Cl200": -0.44}, "moments_muB": {"cell": 2.05, "Ru99": 0.01, "O115": -0.01, "Mo198": 1.68, "Cl200": 0.0}, "work_function_eV": 4.13, "dipole_e_Å": 0.96}, {"state": "the products on the surface", "energy_eV": -2.83, "lengths_Å": {"Mo198–Cl200": 4.12, "Mo198–O115": 1.95, "Cl200–Ru99": 2.42}, "height_of_its_Mo_above_the_undisturbed_layer's_highest_heavy_atom_Å": -2.4, "bonded_neighbours_Å": {"Ru99": "O118 2.00, Cl200 2.42, 9 Ru at 2.58 to 2.85", "O115": "Mo198 1.95, Ru94 2.09, Ru87 2.12, Ru105 2.17", "Mo198": "O115 1.95, Cl201 2.27, Cl203 2.30, Cl199 2.33, Cl202 2.52", "Cl200": "Ru99 2.42, Ru85 2.43, Ru106 2.47"}, "bader_charges_e": {"Ru99": 0.38, "O115": -1.08, "Mo198": 1.9, "Cl200": -0.42}, "moments_muB": {"cell": 2.01, "Ru99": 0.01, "O115": 0.0, "Mo198": 1.64, "Cl200": 0.0}, "work_function_eV": 4.09, "dipole_e_Å": 0.99}], "positions_Å": {"the reaction's top": "Ru85 7.63 -1.42 12.35; Ru87 8.63 3.87 12.33; Ru94 8.18 1.16 12.31; Ru99 5.69 0.29 12.36; Ru105 10.76 2.03 12.51; Ru106 5.12 -2.32 12.29; Ru108 6.15 2.96 12.29; O115 9.02 2.37 13.80; Mo198 8.32 2.10 15.60; Cl199 10.24 0.96 16.27; Cl200 6.37 -0.89 14.31; Cl201 8.62 3.88 16.96; Cl202 6.20 3.12 14.72; Cl203 6.99 0.76 16.95"}}], "not_searched": ["No further reaction was searched, since in the learned potential the precursor reacts freely with the face itself."], "note_on_the_rates": "The bound precursor hardly leaves at these temperatures, so its metal is taken up however slowly it then reacts.", "rates": {"celsius": [250, 400, 550], "gas_pressure_Pa": 10, "log10_collisions_with_a_site_per_second": [4.1, 4.1, 4.0], "the_whole_molecule": {"vibrations": "estimated", "entropy_of_adsorption_J_per_mol_K_at_400_C_and_1_bar": -208, "desorption": {"log10_prefactor_per_second_at_400_C": 18.8, "arrhenius_activation_energy_eV_at_400_C": {"r²SCAN+rVV10": 3.62, "rev-vdW-DF2": 2.79, "optB88-vdW": 3.0}, "log10_rate_constant_per_second": {"r²SCAN+rVV10": [-16.1, -8.3, -3.4], "rev-vdW-DF2": [-8.2, -2.2, 1.6], "optB88-vdW": [-10.1, -3.7, 0.4], "spread": [7.9, 6.1, 5.0]}}, "log10_share_of_sites_taken_if_it_did_not_react": {"r²SCAN+rVV10": [0.0, 0.0, 0.0], "rev-vdW-DF2": [0.0, 0.0, 0.0], "optB88-vdW": [0.0, 0.0, 0.0], "spread": [0.0, 0.0, 0.0]}}, "reactions": [{"equation": "MoCl₅ → MoCl₄* + Cl*", "note": "By r²SCAN+rVV10 at 250 °C its product mostly falls back, so its rate rests on the assumed further step, and would be higher if that is quicker.", "vibrations": "from the clean face and estimated", "over_its_transition_state_from_the_bound_molecule": {"log10_prefactor_per_second_at_400_C": 13.2, "arrhenius_activation_energy_eV_at_400_C": {"r²SCAN+rVV10": 0.97, "rev-vdW-DF2": 0.8, "optB88-vdW": 0.74}, "log10_rate_constant_per_second": {"r²SCAN+rVV10": [3.9, 6.0, 7.3], "rev-vdW-DF2": [5.5, 7.2, 8.3], "optB88-vdW": [6.1, 7.7, 8.7], "spread": [2.2, 1.7, 1.4]}}, "log10_reverse_rate_constant_per_second": {"r²SCAN+rVV10": [12.1, 12.2, 12.2], "rev-vdW-DF2": [12.1, 12.2, 12.2], "optB88-vdW": [12.3, 12.3, 12.3], "spread": [0.2, 0.1, 0.1]}, "log10_rate_of_first_reaching_its_product_per_site_per_second": {"r²SCAN+rVV10": [3.7, 4.1, 4.0], "rev-vdW-DF2": [4.1, 4.1, 4.0], "optB88-vdW": [4.1, 4.1, 4.0], "spread": [0.4, 0.0, 0.0]}, "log10_rate_per_site_per_second": {"r²SCAN+rVV10": [-8.2, -6.2, -4.9], "rev-vdW-DF2": [-6.5, -4.9, -3.9], "optB88-vdW": [-6.2, -4.6, -3.7], "spread": [2.0, 1.6, 1.2]}}]}}, "run_times": ["annealing of the layer with the learned potential PET-MAD and D3(BJ), 2 runs (197 to 210 atoms): 542 to 580 s each on 16 vCPUs (AMD EPYC, Intel Xeon).", "search for the precursor's poses on the layer with the learned potential PET-MAD and D3(BJ), 2 runs (203 to 216 atoms): 1,107 to 1,231 s each on 16 vCPUs (AMD EPYC).", "search for the precursor's reaction in the layer with the learned potential PET-MAD and D3(BJ), 4 runs (203 to 216 atoms): 3,903 to 5,166 s each on 16 vCPUs (AMD EPYC).", "r²SCAN+rVV10 relaxation of a molecule in the DFT code, with the learned potential PET-MAD choosing the steps (6 atoms): 104 s on 8 vCPUs (AMD EPYC).", "r²SCAN+rVV10 single point of a molecule in the DFT code, with a search for lower electronic states (6 atoms): 59 s on 8 vCPUs (AMD EPYC).", "r²SCAN+rVV10 relaxation, with the learned potential PET-MAD choosing the steps, 10 runs (203 to 216 atoms): 955 to 8,950 s each on 32 vCPUs (AMD EPYC, Intel Xeon).", "anneals by molecular dynamics, and relaxations with a learned potential, and not DFT, 6 runs (203 to 216 atoms): 89 to 233 s each on one shared H100.", "r²SCAN+rVV10 relaxation, with the learned potential PET-MAD choosing the steps, 5 runs (197 to 210 atoms): 184 to 1,979 s each on 16 vCPUs (AMD EPYC, Intel Xeon).", "r²SCAN+rVV10 single point, with a search for lower electronic states, 10 runs (197 to 216 atoms): 951 to 4,948 s each on 32 vCPUs (AMD EPYC, Intel Xeon).", "r²SCAN+rVV10 held relaxation, with the learned potential PET-MAD choosing the steps (216 atoms): 8,888 s on 32 vCPUs (Intel Xeon).", "r²SCAN+rVV10 search for a saddle in the DFT code, with the learned potential PET-MAD choosing the steps, 3 runs (203 to 216 atoms): 4,413 to 12,642 s each on 32 vCPUs (AMD EPYC, Intel Xeon).", "rev-vdW-DF2 single point, with a search for lower electronic states, 9 runs (203 to 216 atoms): 425 to 1,223 s each on 32 vCPUs (AMD EPYC, Intel Xeon).", "optB88-vdW single point, with a search for lower electronic states, 9 runs (203 to 216 atoms): 432 to 1,532 s each on 32 vCPUs (AMD EPYC, Intel Xeon).", "rev-vdW-DF2 single point of a molecule in the DFT code, with a search for lower electronic states (6 atoms): 35 s on 8 vCPUs (AMD EPYC).", "optB88-vdW single point of a molecule in the DFT code, with a search for lower electronic states (6 atoms): 36 s on 8 vCPUs (AMD EPYC).", "a run of the DFT code that needed more memory (197 atoms): 2,277 s on 16 vCPUs (Intel Xeon).", "rev-vdW-DF2 single point, with a search for lower electronic states (197 atoms): 3,657 s on 16 vCPUs (Intel Xeon).", "optB88-vdW single point, with a search for lower electronic states (197 atoms): 1,395 s on 16 vCPUs (AMD EPYC)."]}